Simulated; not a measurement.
{"formula": "Na5TbW4O16", "space_group": "I4_1/a", "property": "orbital make-up of the electronic states", "method": {"name": "r²SCAN, with Löwdin's projections of the states", "program": "our DFT code", "known_error": "In our tests on 61 crystals, our DFT code and VASP agreed within 0.05 eV on a centre and 1 point on a share nine times in ten, but another choice of orbitals often changes a share by 10 to 60% of itself, and typically moves a centre by 0.1 eV, or by 0.3 for an early metal's d and 0.7 for a metal's p."}, "notes": ["Our DFT code projects the states on free atoms' orbitals, made orthogonal by Löwdin's method, and our own script averages over energy, so counts and shares are approximate.", "A shell's centre is the mean energy of the middle 80% of its filled states, over all its element's atoms, and its marks are the means around their 10% and 90% points. Its count includes its share of the bonds, so a formally empty shell has one too.", "What a shell has below the lowest energy that is counted, as in the 2s bands of N, O and F, is left out, so its count can be short.", "Energies are from the valence-band top, and states are counted down to −12 eV. A shell may have gaps between its marks, so its centre is a mean and needn't be a level. Weight in a distant band can pull a mark far out, and the centre too.", "The shares of the highest filled and the lowest empty state are means over any states that are degenerate with them. Those within 0.3 eV can differ, since a flatter band nearby can outweigh that state.", "The rest of the states lies in shells that aren't named, such as most elements' outer s, or in no orbital, as between the atoms. Most metals' empty p shells aren't projected on, so their neighbours' counts and shares take in part of that weight.", "The d shell of Tb is wide enough to take in part of the neighbours' states, so its weight in the filled states can be too high.", "These states are calculated without spin–orbit coupling, which would split W 5d.", "The remaining notes are on the crystal's structure and ground state.", "Tb is calculated as trivalent, with its 4f electrons held in the core, so their moment and levels are left out. Its PAW file is pslibrary's, regenerated with an added f projector that was set by agreement with VASP.", "Tb's filled 4f level can really lie above the anions' bands, and narrow the gap greatly.", "The gap in r²SCAN is usually too narrow, unless a real 4f level lies inside it.", "The ground state's values with spin–orbit coupling are our DFT code's without it, plus the changes that VASP finds in r²SCAN, since our DFT code can't add it with our PAW files that hold 4f electrons in the core."], "values": {"filled_shells": {"Tb 5d": {"electrons_per_atom": 1.1, "centre_eV": -2.89, "lower_mark_eV": -4.2, "upper_mark_eV": -0.8}, "W 5d": {"electrons_per_atom": 3.2, "centre_eV": -3.47, "lower_mark_eV": -4.2, "upper_mark_eV": -2.6}, "O 2p": {"electrons_per_atom": 4.9, "centre_eV": -1.87, "lower_mark_eV": -3.8, "upper_mark_eV": -0.3}}, "shares_within_0.3_eV_of_the_valence_band_top_percent": {"O 2p": 97, "W 5d": 1, "the rest": 2}, "shares_within_0.3_eV_of_the_conduction_band_bottom_percent": {"W 5d": 58, "O 2p": 30, "Tb 5d": 4, "the rest": 9}, "shares_of_the_highest_filled_state_percent": {"O 2p": 98, "the rest": 1}, "shares_of_the_lowest_empty_state_percent": {"W 5d": 58, "O 2p": 26, "Tb 5d": 4, "the rest": 11}}, "structure": {"origin_choice": 2, "cell": {"a": 11.449, "c": 11.274}, "sites": [["Na", "4a", 0, 0.25, 0.125], ["Na", "16f", 0.12, 0.0448, 0.8445], ["Tb", "4b", 0, 0.25, 0.625], ["W", "16f", 0.0933, 0.0669, 0.3638], ["O", "16f", 0.03, 0.3982, 0.2748], ["O", "16f", 0.0609, 0.3644, 0.7891], ["O", "16f", 0.0811, 0.4287, 0.5585], ["O", "16f", 0.1836, 0.4652, 0.9811]], "relaxed_in": "r²SCAN", "starting_structure": "a calculated one from the Materials Project"}, "ground_state": {"method": "r²SCAN", "program": "our DFT code", "energy_above_hull_meV_per_atom": 0, "magnetic_order_without_4f_moments": "none"}, "run_times": {"this_property": ["Our DFT code, r²SCAN single point with density of states (52 atoms, 3×3×3 k-mesh, 7×7×7 k-mesh for the density of states): 1.9 min on 16 vCPUs (AMD EPYC)."]}}